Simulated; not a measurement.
{"formula": "LaNiAs", "space_group": "I4_1md", "property": "plasma frequency and Fermi velocity", "method": {"name": "r²SCAN", "program": "The DFT code and BoltzTraP2 26.3.1", "known_error": "In our tests on 28 metals, its plasma frequencies missed the measured ones by 13% in the median and were mostly too high, most of all in the magnets Fe and FeSn, at 1.7 and 2.6 times the measured."}, "notes": ["BoltzTraP2 interpolated the bands from 387 irreducible k-points. The sums over the Fermi surface are at 300 K, without spin–orbit coupling. The plasma frequency is Drude's, unscreened. All electrons are taken to have one mean free path λ, which isn't calculated. Correlations that make electrons heavier are left out."], "caution": "The crystal's structure or ground state is in some doubt; see the notes after the results.", "values": {"plasma_frequency_eV": 1.84, "rms_fermi_velocity_1e5_m_per_s": 2.16, "resistivity_times_mean_free_path_1e-16_ohm_m2": 34.7, "lowest_plasma_frequency_eV": 1.35, "highest_plasma_frequency_eV": 2.04, "resistivity_times_mean_free_path_along_best_axis_1e-16_ohm_m2": 27.9, "resistivity_times_mean_free_path_along_worst_axis_1e-16_ohm_m2": 67.1}, "structure": {"cell": {"a": 4.145, "c": 14.349}, "sites": [["La", "4a", 0, 0, 0], ["Ni", "4a", 0, 0, 0.4134], ["As", "4a", 0, 0, 0.582]], "relaxed_in": "r²SCAN", "starting_structure": "a calculated one from the Alexandria database"}, "ground_state": {"method": "r²SCAN", "program": "dft", "energy_above_hull_meV_per_atom": 58, "magnetic_order": "none"}, "notes_on_the_results": {"notes": ["The plasma frequency is 2.04 eV in the ab plane and 1.35 along c, with a root mean square of 1.84. On their own k-mesh, these sums have 0.57 states per eV and atom at the Fermi level.", "The resistivity times λ is 27.9 × 10⁻¹⁶ Ω m² in the ab plane and 67.1 along c, with a harmonic mean of 34.7.", "The remaining notes are on the crystal's structure and ground state.", "Another structure of this formula, one built by analogy with a form of LaPdAs, in space group P6_3/mmc, lies 11 meV per atom below the crystal."]}, "run_times": {"this_property": ["r²SCAN single point with band energies, 2 runs (6 atoms, 400 k-points): 18 s (bands at 65 k-points) and 26 s (bands at 161 k-points) on 4 vCPUs (AMD EPYC).", "r²SCAN single point with band energies, 3 runs (6 atoms, 400 k-points): from 14 s to 16 s (both of those: bands at 320 k-points) on 16 vCPUs (AMD EPYC), summing to 45 s.", "BoltzTraP2, band interpolation and Boltzmann transport, 3 runs (6 atoms, 5 bands): from 3 s (65 irreducible k-points) to 3 s (387 irreducible k-points) on 4 vCPUs (Intel Xeon), summing to 9 s.", "Together these used 16 vCPU-minutes."]}}